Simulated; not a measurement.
{"formula": "Sc2VMoO6", "space_group": "R3", "property": "a calculation that gave no result", "of": {"calculation": "magnetocrystalline anisotropy", "settings": {"functional": "r2SCAN", "self-consistent": false}}, "method": {"name": "magnetocrystalline anisotropy, for the crystal as relaxed in r²SCAN+U (U = 1 eV on V and 2.7 eV on Mo)", "program": "our DFT code"}, "notes": ["The remaining notes are on the crystal's structure and ground state.", "In r²SCAN+U, our DFT code puts Mo₂O₃, of which our lists have no measured sample, 0.2 eV per Mo below a mixture of Mo and MoO₂, with the metal at its fitted energy. VASP, whose U acts on other orbitals, puts it 0.1 eV above. So the energy of a reaction in which trivalent Mo changes its valence is unsure by a few tenths of an eV per Mo, which can bear on the energy above the hull.", "The gap in r²SCAN+U may be too narrow, but a U on Mo or W can also open a gap in a crystal that is really a metal.", "r²SCAN+U can choose the wrong magnetic order, or give one to a crystal that really has none."], "structure": {"cell": {"a": 5.271, "c": 14.189}, "sites": [["Sc", "3a", 0, 0, 0], ["Sc", "3a", 0, 0, 0.499], ["V", "3a", 0, 0, 0.7058], ["Mo", "3a", 0, 0, 0.2056], ["O", "9b", -0.002, 0.7056, 0.6094], ["O", "9b", 0.033, 0.3512, 0.7732]], "relaxed_in": "r²SCAN+U (U = 1 eV on V and 2.7 eV on Mo)", "starting_structure": "a calculated one from the Alexandria database"}, "ground_state": {"method": "r²SCAN+U", "program": "our DFT code", "energy_above_hull_meV_per_atom": 32, "magnetic_order": "antiferromagnetic"}, "notes_on_the_results": {"notes": ["The anisotropy is not settled, since the spins' response to spin–orbit coupling could not be solved in second variation. Self-consistent runs, which don't need that response, weren't made."]}, "run_times": {"this_calculation": ["Our DFT code, r²SCAN single point with force-theorem magnetic anisotropy, stopped by an error (20 atoms, 49 k-points, spin-polarised): 30 s on 16 vCPUs (AMD EPYC).", "Our DFT code, r²SCAN single point, 2 runs (20 atoms, spin-polarised): 41 s (49 k-points) and 49 s (64 k-points) on 4 vCPUs (AMD EPYC).", "pymatgen, Ewald sums of magnetic dipoles: 1 s on 4 vCPUs (AMD EPYC).", "Together these used 14 vCPU-minutes."]}}